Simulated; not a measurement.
{"formula": "NiPd4Cu3", "space_group": "P4/mmm", "property": "magnetic ground state among collinear orders", "method": {"name": "r²SCAN", "program": "dft", "known_error": "On metals of V to Ni other than oxides and halides in our tests, it told rightly whether a magnet has a net moment or is an antiferromagnet in 82 of 96, made strong magnets' net moments 14% too large on average, and gave moments to 13 of 22 that have no magnetic order. Its competing phases and elements may have used any of our builds. Put on one zero, their energies agreed within 0.13 meV per atom in nine of ten, but about one magnetic run in fifty ended in another state."}, "notes": ["The moments are spins alone, and a site's is that within a sphere whose radius is about 0.4 of its atom's shortest bond.", "Plain r²SCAN's moments in the antiferromagnetic metals that we tested were about right where the measured ones are large, but 1 to 2 μB too high where those are about 2 μB or less. Plain r²SCAN also gives moments, small or large, to many metals that have no magnetic order."], "caution": "Some of these results are doubtful; see the notes after them.", "structure": {"cell": {"a": 4.223, "c": 5.934}, "sites": [["Ni", "1a", 0, 0, 0], ["Pd", "4i", 0, 0.5, 0.249], ["Cu", "1b", 0, 0, 0.5], ["Cu", "1c", 0.5, 0.5, 0], ["Cu", "1d", 0.5, 0.5, 0.5]], "relaxed_in": "r²SCAN", "starting_structure": "a calculated one from the Alexandria database"}, "values": {"magnetic_order": "antiferromagnetic", "kind_of_order_is_decided_in_this_method": true, "net_moment_μB_per_formula_unit": 0.0, "site_moments_μB": {"Ni": [1.24, -1.24], "Pd": [0.04, -0.04, 0.0]}, "list_of_orders": [{"order": "parallel spins", "energy_meV_per_magnetic_atom": 0}, {"order": "the ground state's order (spins opposed in half of the Ni–Ni pairs at 4.15 Å and none at 6.11 Å)", "energy_meV_per_magnetic_atom": 11.7}, {"order": "spins opposed in half of the Ni–Ni pairs at 4.15 Å and half at 6.11 Å", "energy_meV_per_magnetic_atom": 17.9}, {"order": "spins opposed in half of the Ni–Ni pairs at 4.15 Å and all at 6.11 Å", "energy_meV_per_magnetic_atom": 18.1}, {"order": "spins opposed in all of the Ni–Ni pairs at 4.15 Å and none at 6.11 Å", "energy_meV_per_magnetic_atom": 61}]}, "ground_state": {"method": "r²SCAN", "program": "dft", "energy_above_hull_meV_per_atom": 13}, "notes_on_the_results": {"notes": ["By their coarse meshes of k-points, the list's energies can be several meV off.", "Spins are opposed in half of the Ni–Ni pairs at 4.22 Å and in none at 5.93 Å. The spins form alternating (100) layers, 4.2 Å apart.", "This is the lowest state found from eight collinear starts. The list's distances and energies, per Ni, are from rougher runs with fewer k-points, on the structure relaxed from parallel spins. With the two compared states relaxed and with the full k-points, this state lies 19.2 meV per Ni below parallel spins. The list leaves out further states, from +32 up.", "This order ends lower than in the list, after a relaxation that strains the crystal by up to 3.0%."]}}